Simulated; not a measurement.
{"formula": "SmCrO3", "space_group": "Pnma", "property": "relaxed structure and ground state", "method": {"name": "LDA", "program": "our DFT code", "in_general": "The crystal is relaxed with density functional theory in our DFT code, a plane-wave PAW code, using LDA, the local density approximation, with spin. DFT starts from a learned potential's guess (PET-MAD or PET-OMat) where that lies near the starting structure, and from the starting structure too where the guess goes far. A few collinear magnetic orders are tried wherever a moment survives, and the relaxation keeps the starting symmetry unless such an order lowers it. All this is at 0 K, for perfectly ordered crystals, without zero-point energy, spin–orbit coupling, a Hubbard U or long-range dispersion forces.", "caveats": ["Sm's empty 4f level may really lie below the conduction band, and narrow the gap.", "Holding 4f in the core can leave false steps in formation energy against La and Lu, which keep it in the valence. We haven't measured them in LDA. A frozen 4f shell overstates the lanthanides' contraction. In our r²SCAN tests against measured cells, insulators' volumes were typically 2% too large with Pr or Nd and 1 to 2% too small with Dy to Tm, against 0.5% too large with Y, La or Lu.", "Its PAW files were made for PBE, and in tests two programs' LDA formation energies typically differed by 0.01 eV per atom, and by 0.02 in oxides.", "Our PAW files hold the 4f electrons of Sm in the core, as those of a trivalent ion, so its 4f moments and levels are left out unless a method treats that shell by name."]}, "notes": ["Sm is calculated as trivalent, with its 4f electrons held in the core, so their moment and levels are left out. Its PAW file is pslibrary's, regenerated by Quantum ESPRESSO 7.5's atomic code with an added f projector that was set by agreement with VASP.", "Holding 4f in the core can leave false steps in formation energy against La and Lu, which keep it in the valence. We haven't measured them in LDA. A frozen 4f shell overstates the lanthanides' contraction. In our r²SCAN tests against measured cells, insulators' volumes were typically 2% too large with Pr or Nd and 1 to 2% too small with Dy to Tm, against 0.5% too large with Y, La or Lu. Sm's empty 4f level may really lie below the conduction band, and narrow the gap."], "values": {"volume_Å3_per_atom": 10.66, "density_g_per_cm3": 7.8, "formation_energy_eV_per_atom": -3.063, "band_gap_eV": 1.14, "least_direct_gap_eV": 1.17, "magnetic_order_without_4f_moments": "antiferromagnetic", "net_spin_moment_without_4f_moments_μB_per_formula_unit": 0.0, "largest_atomic_spin_moment_without_4f_moments_μB": 2.08}, "structure": {"cell": {"a": 5.436, "b": 7.495, "c": 5.235}, "sites": [["Sm", "4c", 0.058, 0.25, 0.4862], ["Cr", "4a", 0, 0, 0], ["O", "4c", 0.4804, 0.25, 0.5839], ["O", "8d", 0.2063, 0.5442, 0.703]], "relaxed_in": "LDA", "starting_structure": "a calculated one from the Materials Project", "before_relaxation": {"space_group": "Pnma", "cell": {"a": 5.547, "b": 7.654, "c": 5.352}, "sites": [["Sm", "4c", 0.058, 0.25, 0.4856], ["Cr", "4a", 0, 0, 0], ["O", "4c", 0.474, 0.25, 0.5926], ["O", "8d", 0.2038, 0.5486, 0.7014]]}}, "notes_on_the_results": {"notes": ["Relaxed SmCrO₃: space group Pnma, 20 atoms in the primitive cell, 10.66 Å³ per atom, 7.80 g/cm³", "Neighbours: Sm has 8 O at 2.29 to 2.61 Å [1 more O at 3.01 Å]. Cr has 6 O (2 at 1.93 and 4 at 1.95 Å) [CrO₆ octahedron]. O1 has 2 Cr at 1.93 Å (153° apart) and 2 Sm at 2.29 and 2.35 Å. O2 has 2 Cr at 1.95 Å (152° apart) and 3 Sm (1 at 2.33, 1 at 2.49 and 1 at 2.61 Å). The shortest Sm–Cr distance is 3.05 Å, Sm–Sm 3.67 Å and Cr–Cr 3.75 Å.", "Formation energy: −3.063 eV per atom, from rhombohedral Sm (space group R-3m), bcc Cr (space group Im-3m) and O₂ molecules.", "Magnetism: antiferromagnetic, with no net moment. Spins are opposed in all of the Cr–Cr pairs at 3.75 Å and in all at 3.77 Å. The spins form alternating (110) layers, 2.2 Å apart. The pairs that O bridges at over 140° are Cr–O–Cr at 3.75 Å (153°) and 3.77 Å (152°), all opposed. The moments within atomic spheres, whose radii are about 0.4 of each atom's shortest bond and so grow with it, are Cr ±2.08 μB. Sm's 4f moment is left out, since its 4f electrons are held in the core.", "This is the lowest state found from 18 collinear starts. On the structure relaxed from parallel spins, rougher runs with fewer k-points give the states these energies in meV per Cr, by the share of Cr–Cr pairs that are opposed: this order (all at 3.76 Å, all at 3.79 Å and none at 5.25 Å), −107; half at 3.76 Å, all at 3.79 Å and none at 5.25 Å, −89; all at 3.76 Å, half at 3.79 Å and all at 5.25 Å, −81; all at 3.76 Å, half at 3.79 Å and none at 5.25 Å, −79; parallel, 0. With each relaxed and with the full k-points, this state lies 120 meV per Cr below parallel spins. The list leaves out further states, from −74 up.", "Band gap (LDA): 1.14 eV, indirect, from the zone-boundary point k = (0.5, 0, 0.5) to a point near k = (0, 0.42, 0). The least direct gap is 1.17 eV, at Γ. Here k is in the reciprocal axes of the conventional cell."]}, "run_times": {"this_calculation": ["The learned potential PET-OMat, first guess at the structure, which DFT may not use (20 atoms): 10 s on 4 vCPUs (AMD EPYC).", "Our DFT code, LDA single point, 17 runs: from 5 s (20 atoms, 72 k-points, light settings) to 32 s (40 atoms, 36 k-points, spin-polarised, light settings) on 4 vCPUs (AMD EPYC), summing to 5.3 min.", "Our DFT code, LDA single point, 7 runs (spin-polarised): from 8 s (20 atoms, 200 k-points) to 18 s (20 atoms, 72 k-points, light settings) on 16 vCPUs, summing to 91 s.", "Our DFT code, LDA relaxation, 4 runs (spin-polarised): from 29 s (20 atoms, 54 k-points, 6 steps) to 3.8 min (40 atoms, 24 k-points, 6 steps) on 16 vCPUs, summing to 6.5 min.", "Our DFT code, LDA single point with band energies, 4 runs (20 atoms, 200 k-points, spin-polarised): from 13 s (bands at 15 k-points) to 59 s (bands at 101 k-points) on 16 vCPUs, summing to 1.9 min.", "Together these used 3.0 vCPU-hours."]}}